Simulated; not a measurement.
{"formula": "Na3CrTi2Te6", "space_group": "C2/m", "property": "magnetic ground state among collinear orders", "method": {"name": "r²SCAN+rVV10", "program": "dft", "known_error": "On insulators without a U in our tests, it told rightly whether a magnet has a net moment or is an antiferromagnet in 124 of 135, missed measured ordered moments by 0.4 μB on average, and gave an order to 9 of 22 that really have none. Its competing phases and elements may have used any of our builds. Put on one zero, their energies agreed within 0.13 meV per atom in nine of ten, but about one magnetic run in fifty ended in another state."}, "notes": ["The moments are spins alone, and a site's is that within a sphere whose radius is about 0.4 of its atom's shortest bond.", "A label such as Te1 counts that element's sites, in the structure's order.", "The ground state leaves out spin–orbit coupling, which may narrow or close its gap."], "caution": "Some of these results are doubtful; see the notes after them.", "structure": {"cell": {"a": 7.094, "b": 12.165, "c": 7.737, "beta": 107.63}, "sites": [["Na", "2a", 0, 0, 0], ["Na", "4g", 0, 0.3335, 0], ["Cr", "2d", 0, 0.5, 0.5], ["Ti", "4h", 0, 0.1705, 0.5], ["Te", "4i", 0.2414, 0, 0.7068], ["Te", "8j", 0.2348, 0.3372, 0.7141]], "relaxed_in": "r²SCAN+rVV10", "starting_structure": "a calculated one from the Alexandria database"}, "values": {"magnetic_order": "ferromagnetic", "kind_of_order_is_decided_in_this_method": false, "net_moment_μB_per_formula_unit": 5.0, "magnetisation_T": 0.18, "site_moments_μB": {"Cr": 3.25, "Ti": 0.91, "Te1": -0.07, "Te2": -0.07}, "list_of_orders": [{"order": "spins opposed in none of the Ti–Ti pairs at 3.96 Å, none at 4.13 Å, none of the Cr–Ti pairs at 4.15 Å and half at 7.73 Å", "energy_meV_per_magnetic_atom": -0.4}, {"order": "parallel spins", "energy_meV_per_magnetic_atom": 0}, {"order": "spins opposed in none of the Ti–Ti pairs at 3.96 Å, none at 4.13 Å, none of the Cr–Ti pairs at 4.15 Å and all at 7.73 Å", "energy_meV_per_magnetic_atom": 0.3}, {"order": "spins opposed in all of the Ti–Ti pairs at 3.96 Å, half at 4.13 Å, none of the Cr–Ti pairs at 4.15 Å and half at 7.73 Å", "energy_meV_per_magnetic_atom": 21}, {"order": "Cr opposed to Ti (spins opposed in none of the Ti–Ti pairs at 3.96 Å, none at 4.13 Å, all of the Cr–Ti pairs at 4.15 Å and all at 7.73 Å)", "energy_meV_per_magnetic_atom": 33}]}, "ground_state": {"method": "r²SCAN+rVV10", "program": "dft", "energy_above_hull_meV_per_atom": 17}, "notes_on_the_results": {"notes": ["By their coarse meshes of k-points, the list's energies can be several meV off.", "The magnetic order is undecided, since the lowest states are too close to rank with confidence. One of them has opposed spins and no net moment, and the values are for another.", "This is the lowest state found from 14 collinear starts. The list's distances and energies, per Cr or Ti atom, are from rougher runs with fewer k-points, on the structure to which parallel spins first relaxed. With the two compared states relaxed and with the full k-points, the best other state lies 0.2 meV per Cr or Ti atom higher. The best other state turns over less often than the simplest orders do, as with two layers up and two down, or unevenly, as with one spin in four. Against parallel spins, the lowest of the simplest lies at +7.1 meV per Cr or Ti atom with the full k-points. The list leaves out further states, from +17.2 up.", "Parallel spins gain 6.7 meV per Cr or Ti atom by a distortion that changes the crystal's symmetry, to which an opposed order led, and the comparison allows for that.", "A distortion to a lower symmetry shifts atoms by up to 0.02 Å, which is averaged out in the structure that is given. Before that averaging, Ti has 6 Te at 2.80 to 2.88 Å.", "A further run with spin–orbit coupling isn't counted, since we couldn't show that it has the same state of the electrons.", "Calculated moments can open a gap as narrow as this crystal's in one that is really a metal, as r²SCAN's do in TaSe₂, though a real gap may also be wider.", "The bands are those of the cell of 48 atoms that gives the energy. It is made of copies or near copies of a smaller one, of 12 atoms, but a fresh run in that ended 2.1 meV per atom higher, with no gap on its own k-mesh. Such a difference can come from another state of the electrons, from a slight distortion that is lost, or from the k-mesh.", "A further start on the same structure and k-points, with the DFT code's light search for a lower state, ended at the same energy, as far as two builds can be compared. That search tries few states, and is no full test of this one's stability, so there may be a lower one, with other bands."]}}